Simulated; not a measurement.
{"formula": "LiF", "space_group": "Fm-3m", "property": "relaxed structure and ground state", "method": {"name": "AM05", "program": "VASP 6.6.1", "in_general": "The crystal is relaxed with density functional theory in VASP, a plane-wave PAW code, using AM05, a GGA functional, with spin. DFT starts from a learned potential's guess (PET-MAD or PET-OMat) where that lies near the starting structure, and from the starting structure too where the guess goes far. A few collinear magnetic orders are tried wherever a moment survives, and the relaxation keeps the starting symmetry unless such an order lowers it. All this is at 0 K, for perfectly ordered crystals, without zero-point energy, spin–orbit coupling, a Hubbard U or long-range dispersion forces. VASP gives the energies, forces and stresses, and our own optimiser moves the atoms and the cell, with the stress corrected for the finite cutoff."}, "structure": {"cell": {"a": 4.039}, "sites": [["Li", "4a", 0, 0, 0], ["F", "4b", 0.5, 0.5, 0.5]], "relaxed_in": "AM05", "starting_structure": "a measured one from the Crystallography Open Database", "before_relaxation": {"space_group": "Fm-3m", "cell": {"a": 4.028}, "sites": [["Li", "4a", 0, 0, 0], ["F", "4b", 0.5, 0.5, 0.5]]}}, "values": {"volume_Å3_per_atom": 8.24, "density_g_per_cm3": 2.62, "band_gap_eV": 9.0, "least_direct_gap_eV": 9.0, "magnetic_order": "none"}, "measured": ["Measured at an unlisted temperature: a = 4.028 Å (Ott, Zeitschrift für Kristallographie, 1926; COD 1010990). Cells that old were often given in kX units, and so may be 0.2% too short. The relaxed volume is 0.8% larger."], "notes_on_the_results": {"notes": ["Relaxed LiF: space group Fm-3m, 2 atoms in the primitive cell, 8.24 Å³ per atom, 2.62 g/cm³", "Neighbours: Li has 6 F at 2.02 Å [LiF₆ octahedron]. F has 6 Li at 2.02 Å. The shortest Li–Li distance is 2.86 Å.", "Elemental F couldn't be calculated in AM05, so there is no formation energy.", "Magnetism: no moments survive from a start with parallel spins.", "Band gap (AM05): 9.00 eV, direct, at Γ."]}, "run_times": {"this_calculation": ["VASP, AM05 single point, 2 runs (2 atoms): 5 s (7×7×7 k-mesh, spin-polarised, light settings) and 8 s (11×11×11 k-mesh) on 16 vCPUs (AMD EPYC).", "The learned potential PET-OMat, finite-difference Hessian to precondition DFT's relaxation (2 atoms): 8 s on 4 vCPUs (Intel Xeon).", "VASP, AM05 relaxation (2 atoms, 7×7×7 k-mesh, 3 steps): 17 s on 16 vCPUs (AMD EPYC).", "VASP, AM05 single point with band energies (2 atoms, 8×8×8 k-mesh, bands at 141 k-points): 19 s on 16 vCPUs (AMD EPYC).", "Together these used 14 vCPU-minutes."]}}